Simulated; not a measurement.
{"formula": "TiCoRuGe", "space_group": "F-43m", "property": "optical response and colour of a metal", "method": {"name": "r²SCAN", "program": "dft", "known_error": "In our tests on 21 metals, its reflectance near 633 nm missed the measured one by 4 percentage points in the median, but by 19 to 28 in copper, TiN and AuAl₂, and in an earlier test by 38 in VN."}, "notes": ["The spectrum is that of independent particles, without local fields or spin–orbit coupling. The free electrons' damping isn't calculated, but taken as 0.1 eV. The transitions between bands are smeared by 0.1 eV, and their lifetimes, which would smooth peaks and dips, are left out.", "A reflectance is a flat surface's at normal incidence, and the colour is that of its mirror reflection in daylight. They and ε are means over polarisations. The film is free-standing and has that mean ε, and the sunlight is AM1.5G. The sphere is far smaller than the wavelength, and a value for a range is a mean over photon energy. The dip is the lowest clear local minimum from 390 to 750 nm, and its place is only rough.", "These are the figures of the magnetic order that is given, and can change much with that order. The plasma energy and colour can be far off if the moments are false. Its magnetic order, with its orbitals, has less symmetry than the structure, and so adds to any difference between polarisations. Domains, or warmth, would average that part out.", "The lowest plasmon is taken as the first energy at which ε₁ rises through zero with an ε₂ under 2, or under 5 if that zero is sharp. The strongest peak of energy loss can lie far higher. Over 8 eV ε₁ often grazes zero, so the plasmon can be many eV wide, and another zero could have counted. Its energy hasn't been tested against measurement.", "The remaining notes are on the crystal's structure and ground state.", "r²SCAN puts the magnetic metals Cr, Fe and Co too low in energy beside many of their compounds, so one that has been made can seem unstable, most of all where that element is among its competing phases.", "r²SCAN can give a metal moments that are too large, or that the real one lacks, and can choose the wrong order."], "values": {"unscreened_plasma_energy_of_free_electrons_eV": 2.91, "lowest_plasmon_eV": 19.09, "interband_onset_eV": null, "reflectance_percent": {"450 nm": 55, "550 nm": 49, "633 nm": 42, "650 nm": 43}, "permittivity_at_633_nm": {"ε1": 16, "ε2": 12}, "dip_in_reflectance": {"wavelength_nm": 630, "reflectance_percent": 42}, "interband_ε2": {"0.5 eV": 31, "0.75 eV": 17, "1 eV": 5.8, "1.25 eV": 11, "1.5 eV": 18, "2 eV": 11, "3 eV": 27, "5 eV": 13}, "colour_CIELAB": {"L*": 75, "a*": -4, "b*": -7, "C*": 8}, "sunlight_absorbed_by_an_opaque_piece_percent": 51, "daylight_through_a_10_nm_film_percent": 22, "width_of_hyperbolic_range_eV": null, "absorption_of_a_small_sphere_in_water_um2_per_um3": {"400 to 700 nm": 5.7, "700 to 1350 nm": 2.9}, "mean_interband_ε2_from_800_to_2500_nm": 15}, "structure": {"cell": {"a": 5.949}, "sites": [["Ti", "4a", 0, 0, 0], ["Co", "4c", 0.25, 0.25, 0.25], ["Ru", "4d", 0.75, 0.75, 0.75], ["Ge", "4b", 0.5, 0.5, 0.5]], "relaxed_in": "r²SCAN", "starting_structure": "a calculated one from the Open Quantum Materials Database"}, "ground_state": {"method": "r²SCAN", "program": "dft", "energy_above_hull_meV_per_atom": 86, "magnetic_order": "antiferromagnetic"}, "notes_on_the_results": {"notes": ["The free electrons' plasma energy is 2.91 eV (3.0 along a, 3.0 along b and 2.7 along c). The mean ε₁ first rises through zero at 0.73 eV, but with an ε₂ of 20 that is too damped to count as a plasmon. The lowest zero that is sharp, or has little loss, is the plasmon at 19.09 eV.", "Up to 8 eV, the mean ε₂ of the transitions between bands has local peaks of 20 at 1.6 eV and 32 at 3.4 eV. It is already over 1 at 0.3 eV, the lowest energy that is looked at, so no onset is given. A clear window, in which it stays under 1 just above the plasmon, is looked for only where the plasmon lies under 5 eV.", "At 633 nm, depending on the polarisation, the reflectance runs from 42 to 44%, a contrast of 2 points.", "Between 0.5 and 5 eV, a small sphere of it in water absorbs with its most prominent peak at 0.88 eV, where its cross-section for each volume is 5.4 μm² per μm³ and ε is 4.4 + 12i for the polarisation that absorbs most. By 5 eV that cross-section has risen further, to 42. The sphere's plasmon needs ε₁ near −3.5 and a small ε₂.", "From 0.57 eV to 0.75 eV, ε₁ is negative for one polarisation and positive for another, and that is the widest of several such stretches. But to count as hyperbolic it has to be larger in size than ε₂ in both, and no such range is 0.05 eV wide. Within that stretch it comes nearest at 0.71 eV, where ε is −2.3 + 21i along a and 2.1 + 22i along c.", "The order of its spins splits polarisations that the structure makes alike, so its contrast between polarisations and any hyperbolic range may owe something to that order, and aren't given as values."]}, "run_times": {"this_property": ["r²SCAN single point with independent-particle optics (8 atoms, 810 k-points, 405-point k-mesh for the optics, 124 bands, k·p interpolation between the k-points, spin-polarised): 5.4 min on 4 vCPUs (Intel Xeon)."]}}